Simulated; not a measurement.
{"formula": "Rh5Al", "space_group": "Cmmm", "property": "Bader charges", "method": {"name": "r²SCAN, with Bader's analysis of the density", "program": "our DFT code", "known_error": "In our tests on over 100 crystals, our DFT code's and VASP's mean charges of an element differed by 0.01 e in the median, and by about 0.3 e at most, in perchlorates, where our DFT code's match a calculation with all the electrons."}, "notes": ["Sites are numbered by element in the order of the structure's list, and are given only where an element's atoms differ by 0.05 e or more.", "A Bader charge is not an oxidation state: in a salt it's usually smaller, and in an alloy it also counts how the atoms share the space.", "Our own script averages the atoms' charges, and gives any maximum of the density on a bond between two like atoms of a non-metal or metalloid to those atoms.", "Electrons between the atoms, as in an electride, count as an atom's unless the density has a maximum there."], "values": {"mean_charges_e": {"Rh": -0.41, "Al": 2.05}, "charges_of_unlike_sites_e": {"Rh1": -0.64, "Rh2": -0.37, "Rh3": -0.33}, "mean_basin_volumes_Å3": {"Rh": 15.4, "Al": 5.3}}, "structure": {"cell": {"a": 3.789, "b": 11.438, "c": 3.792}, "sites": [["Rh", "2a", 0, 0, 0], ["Rh", "4i", 0, 0.3341, 0], ["Rh", "4j", 0, 0.167, 0.5], ["Al", "2c", 0.5, 0, 0.5]], "relaxed_in": "r²SCAN", "starting_structure": "a calculated one from the Alexandria database"}, "ground_state": {"method": "r²SCAN", "program": "our DFT code", "energy_above_hull_meV_per_atom": 67, "magnetic_order": "none"}, "run_times": {"this_property": ["Our DFT code, r²SCAN single point with Bader charges (6 atoms, 972 k-points): 30 s on 4 vCPUs (Intel Xeon)."]}}